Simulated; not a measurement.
{"formula": "Na3SbO4", "space_group": "P2/c", "property": "elastic stiffness", "method": {"name": "r²SCAN, from the stresses under strains of about 1% with the atoms relaxed, at 0 K", "program": "dft", "known_error": "In our tests of r²SCAN on semiconductors and insulators without moments, the bulk modulus was typically 6% from the measured one (167 crystals), and the shear modulus 4%, mostly too high (57)."}, "notes": ["The constants are the independent ones, in Voigt's notation, with x along a and y in the plane of a and b.", "The first three moduli are a polycrystal's, as Hill's means of Reuss's and Voigt's bounds, and they give the sound speeds and the Debye temperature. The hydrostatic bulk modulus is a single crystal's, in the limit of zero pressure. The minimum conductivity is Cahill's estimate of what vibrations alone would carry in the same solid fully disordered, at high temperature, and isn't the crystal's.", "An elastically stable crystal can still have unstable vibrations.", "The values leave out spin–orbit coupling.", "The remaining notes are on the crystal's structure and ground state.", "The gap in r²SCAN is typically 20 to 30% too narrow, by our tests."], "values": {"bulk_modulus_GPa": 78.0, "shear_modulus_GPa": 51.5, "young_modulus_GPa": 127, "poisson_ratio": 0.23, "elastically_stable": true, "elastic_constants_GPa": {"C11": 139, "C12": 30.8, "C13": 41.4, "C22": 153, "C23": 46.8, "C33": 179, "C44": 57.2, "C55": 58.0, "C66": 38.7, "C15": 11.6, "C25": -13.8, "C35": -9.7, "C46": -15.9}, "density_g_per_cm3": 4.36, "hydrostatic_bulk_modulus_GPa": 77.1, "bulk_modulus_bounds_GPa": [77.1, 78.8], "shear_modulus_bounds_GPa": [48.7, 54.2], "universal_anisotropy_index": 0.59, "bulk_over_shear_modulus": 1.51, "young_moduli_along_x_y_z_GPa": [122, 134, 156], "linear_compressibilities_along_x_y_z_per_TPa": [5.19, 4.56, 3.22], "longitudinal_sound_speed_km_per_s": 5.8, "transverse_sound_speed_km_per_s": 3.44, "mean_sound_speed_km_per_s": 3.81, "debye_temperature_K": 493, "minimum_lattice_thermal_conductivity_W_per_m_K": 1.3}, "structure": {"cell": {"a": 5.772, "b": 6.566, "c": 5.427, "beta": 109.46}, "sites": [["Na", "2e", 0, 0.1018, 0.25], ["Na", "2e", 0, 0.6249, 0.25], ["Na", "2f", 0.5, 0.8851, 0.25], ["Sb", "2f", 0.5, 0.3684, 0.25], ["O", "4g", 0.2723, 0.1667, 0.0409], ["O", "4g", 0.3036, 0.4032, 0.5009]], "relaxed_in": "r²SCAN", "starting_structure": "a measured one from the Crystallography Open Database"}, "ground_state": {"method": "r²SCAN", "program": "dft", "energy_above_hull_meV_per_atom": 0, "magnetic_order": "none"}, "run_times": {"this_property": ["r²SCAN relaxation in a fixed cell for the elastic constants, 9 runs (16 atoms, 120 k-points): from 7 s (1 step) to 22 s (5 steps) on 16 vCPUs (AMD EPYC), summing to 2.1 min."]}}